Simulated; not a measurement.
{"layers_of": "CHC", "formula": "C2H", "series": "Only the coverage changes.", "face": "Rh(211)", "about": "Part of a network of reactions for the thermal atomic layer deposition of Rh on itself. The slab was cut from the crystal at rev-vdW-DF2's lattice (a = 3.811 Å), and is 8.4 Å thick, with its lowest 50% of atoms held. It has (111) terraces three atoms wide, between (100) steps. In rev-vdW-DF2's tests of this slab with Cl, CO and an adatom, a finer k-mesh than the energies' moved an energy of adsorption by up to 0.02 eV (1.3%), a wider cell (where the site was the same) by 0.006 eV (0.4%), and more held layers by 0.03 eV (1.7%), where the percentages are of those energies' mean size. The clean slab has no moment in rev-vdW-DF2, but r²SCAN+rVV10 has a magnetic state that is 2 meV an atom lower, which isn't used.", "method": "Plane-wave PAW DFT in our DFT code. rev-vdW-DF2 made the structures and vibrations, from starts that learned potentials proposed, and r²SCAN+rVV10, optB88-vdW and RPBE are single points on those structures. optB88-vdW is close kin to rev-vdW-DF2, so their agreement shows little. RPBE has no dispersion, so it binds large fragments too weakly, to the slab and to each other. A star marks what is adsorbed. Energies are electronic, with no zero-point energy unless they say so. PET-MAD ran with D3 dispersion. The slab is Rh72, with its lowest 36 atoms held, in a cell of 1.07 nm² by 27.5 Å, with a dipole correction. Its k-mesh is 2×2 shifted for structures and 3×3 for energies, which are extrapolated from a Gaussian smearing of 0.2 eV. Each energy had a search for lower electronic states. rev-vdW-DF2's also tested for a magnet, and the other methods have spin only where it found one. Each layer is the lowest that was found with every copy whole and touching the slab, and with no atom of the slab over about 1.8 Å from its site. It has to repeat with the cell, so an order that doesn't fit is missed. Copies may not come within bonding distance, of about 1.25 single bonds, except by metal, Si or B atoms, or as bare P. Nothing here tests a layer against breaking up, or against a compound of the film.", "known_errors": ["Against 9 binding energies of H, O and small molecules on Ru, Rh and Ir, derived from measurements, the mean absolute error was 0.33 eV (29% of the mean size) in rev-vdW-DF2, 0.49 (43%) in r²SCAN+rVV10, 0.33 (29%) in optB88-vdW and 0.29 (25%) in RPBE. In rev-vdW-DF2, all of them were too strong. RPBE's error is mostly that of NH₃ and two alkanes, which it binds too weakly or not at all. In rev-vdW-DF2, 7 differences between them of over 0.2 eV (0.61 on average) were 25% off, and 100% had the right sign. So rev-vdW-DF2 missed our pass mark (0.2 eV and 25%, with differences under 50% off and 85% right in sign). Trends between faces are barely tested. No measured case had a halogen, a precursor or a large ligand, or was on Mo or a compound.", "Against the 7 densest layers seen in vacuum on Ru and Rh, the mean absolute error was 0.10 of a layer (17% of the mean size) in rev-vdW-DF2, 0.14 (23%) in r²SCAN+rVV10, 0.10 (17%) in optB88-vdW and 0.08 (14%) in RPBE. Ours end where one more molecule binds by under 30 kT, partly at assumed temperatures, and Cl's and Br's were 56% and 31% too dense in rev-vdW-DF2, though slow sticking may limit the measured ones. Against 2 measured falls of binding with coverage on Ru, the mean absolute error was 0.18 eV (41% of the mean size) in rev-vdW-DF2, 0.15 (34%) in r²SCAN+rVV10, 0.18 (40%) in optB88-vdW and 0.07 (16%) in RPBE. So rev-vdW-DF2 met our pass mark (20% in the layers, and 0.2 eV and 50% in the falls). No measured case was of a large ligand, or on Mo or a compound.", "For 42 random fragments and faces, a search twice as long from another seed differed by 0.010 eV a copy on average over 216 counts (4% of their mean change with coverage), and 0.24 at worst, where no atom of the slab had moved by over 0.8 Å. Where one had, it was 0.037 eV a copy on average over 69 counts (11% of their mean change with coverage), and 0.23 at worst.", "In 54 random cases with no spin in the narrower cells, VASP's r²SCAN+rVV10 gave the changes in a copy's mean energy with coverage within 0.011 eV of this program's on average (2.4% of their mean size), and 0.05 eV at worst."], "search": "At each count the learned potential PET-MAD began 64 to 96 relaxations, of ordered and random arrangements and of changes to the lowest. Another learned potential also ranked the lowest, with short anneals. DFT relaxed up to 4 of each count, and a lower one may exist.", "reaction": "2 CH4(g) → CHC* + 3.5 H2(g)", "how_to_read": "A further copy's energy is the mean for those added since the row before. Structures have z from the clean slab's highest atom. Distances between copies leave out H. Only the last listed copy vibrates, with everything else still, and it needn't be a typical one.", "clean_face_in_rev-vdW-DF2": {"sides_Å": [[10.44, 0.0], [-2.09, 10.23]], "repeats_of_its_smallest_cell": 6, "work_function_eV": 5.15, "highest_atoms_Å": "Rh 5.91 0.85 -2.24; Rh 5.91 9.37 -2.24; Rh 3.82 2.55 -2.24; Rh 8.00 7.67 -2.24; Rh -0.35 5.96 -2.24; Rh 1.74 4.26 -2.24; Rh 0.00 8.52 -1.37; Rh 2.08 6.82 -1.37; Rh 0.00 0.00 -1.37; Rh 4.17 5.11 -1.37; Rh 6.26 3.41 -1.37; Rh 8.35 1.70 -1.37; Rh 2.43 9.36 -0.72; Rh 4.51 7.66 -0.72; Rh 2.43 0.84 -0.72; Rh 6.60 5.95 -0.72; Rh 8.69 4.25 -0.72; Rh 0.34 2.55 -0.72; Rh 4.83 1.66 0.00; Rh 6.92 -0.05 0.00; Rh 2.75 3.36 0.00; Rh 6.92 8.48 0.00; Rh -1.43 6.77 0.00; Rh 0.66 5.07 0.00"}, "layers": [{"copies": 1, "per_nm²": 0.9, "each_further_copy_eV": {"rev-vdW-DF2": 1.49, "r²SCAN+rVV10": 1.59, "optB88-vdW": 1.61, "RPBE": 2.27, "range": "0.78 eV, 45% of their mean size (0.12 eV without RPBE)", "signs": "agree"}, "in_rev-vdW-DF2": {"copies_by_their_bonds": {"C to 2 Rh; C to 3 Rh": 1}, "bonds_to_the_slab_Å": {"C–Rh": "2.01 to 2.09"}, "mean_bader_charge_e": -0.48, "work_function_eV": 5.0, "largest_move_of_a_slab_atom_Å": 0.17, "the_last_copy's_wavenumbers_cm-1": "323 368 398 433 508 669 962 1162 2974", "structure_Å": "C 3.28 6.15 0.07; C 2.58 5.29 0.95; H 2.64 5.36 2.05"}}, {"copies": 3, "per_nm²": 2.8, "each_further_copy_eV": {"rev-vdW-DF2": 1.55, "r²SCAN+rVV10": 1.68, "optB88-vdW": 1.67, "RPBE": 2.35, "range": "0.80 eV, 44% of their mean size (0.13 eV without RPBE)", "signs": "agree"}, "mean_of_all_copies_eV": {"rev-vdW-DF2": 1.53, "r²SCAN+rVV10": 1.65, "optB88-vdW": 1.65, "RPBE": 2.32}, "in_rev-vdW-DF2": {"copies_by_their_bonds": {"C to 2 Rh; C to 3 Rh": 3}, "bonds_to_the_slab_Å": {"C–Rh": "2.00 to 2.09"}, "to_the_nearest_other_copy_Å": "5.39", "mean_bader_charge_e": -0.48, "work_function_eV": 4.73, "largest_move_of_a_slab_atom_Å": 0.19, "the_last_copy's_wavenumbers_cm-1": "313 368 369 424 500 666 956 1181 2980", "structure_Å": "C 9.54 1.02 0.08; C 8.84 0.17 0.95; H 8.89 0.24 2.05; C 1.18 7.84 0.08; C 0.49 6.99 0.95; H 0.54 7.06 2.05; C 5.36 4.43 0.08; C 4.66 3.58 0.95; H 4.72 3.65 2.05"}}, {"copies": 4, "per_nm²": 3.7, "each_further_copy_eV": {"rev-vdW-DF2": 2.28, "r²SCAN+rVV10": 2.45, "optB88-vdW": 2.41, "RPBE": 3.16, "range": "0.88 eV, 34% of their mean size (0.17 eV without RPBE)", "signs": "agree"}, "mean_of_all_copies_eV": {"rev-vdW-DF2": 1.72, "r²SCAN+rVV10": 1.85, "optB88-vdW": 1.84, "RPBE": 2.53}, "in_rev-vdW-DF2": {"copies_by_their_bonds": {"C to 2 Rh; C to 3 Rh": 4}, "bonds_to_the_slab_Å": {"C–Rh": "1.99 to 2.11"}, "to_the_nearest_other_copy_Å": "2.91", "mean_bader_charge_e": -0.47, "work_function_eV": 4.57, "largest_move_of_a_slab_atom_Å": 0.25, "the_last_copy's_wavenumbers_cm-1": "346 376 405 461 521 699 968 1158 2970", "structure_Å": "C 9.48 1.13 0.09; C 8.77 0.29 0.98; H 8.79 0.43 2.07; C 5.47 4.40 0.09; C 4.79 3.54 0.98; H 4.92 3.58 2.07; C 3.22 6.24 0.09; C 2.51 5.40 0.98; H 2.53 5.54 2.07; C -0.79 9.52 0.09; C -1.47 8.65 0.98; H -1.34 8.70 2.07"}}, {"copies": 5, "per_nm²": 4.7, "each_further_copy_eV": {"rev-vdW-DF2": 2.66, "r²SCAN+rVV10": 2.87, "optB88-vdW": 2.75, "RPBE": 3.41, "range": "0.75 eV, 26% of their mean size (0.21 eV without RPBE)", "signs": "agree"}, "mean_of_all_copies_eV": {"rev-vdW-DF2": 1.91, "r²SCAN+rVV10": 2.06, "optB88-vdW": 2.02, "RPBE": 2.71}, "in_rev-vdW-DF2": {"copies_by_their_bonds": {"C to 2 Rh; C to 3 Rh": 4, "C to 3 Rh (×2)": 1}, "bonds_to_the_slab_Å": {"C–Rh": "1.94 to 2.30"}, "to_the_nearest_other_copy_Å": "2.88 to 2.93", "mean_bader_charge_e": -0.48, "work_function_eV": 4.5, "largest_move_of_a_slab_atom_Å": 0.37, "the_last_copy_is_bonded": "C to 3 Rh (×2)", "the_last_copy's_wavenumbers_cm-1": "162 277 390 429 494 711 933 1235 3041", "structure_Å": "C 9.46 1.06 0.10; C 8.74 0.26 1.00; H 8.76 0.40 2.10; C 5.49 4.40 0.08; C 4.85 3.52 0.98; H 5.01 3.56 2.07; C 3.27 6.25 0.09; C 2.65 5.38 1.03; H 2.74 5.50 2.12; C -0.79 9.52 0.10; C -1.49 8.70 1.02; H -1.39 8.81 2.11; C 9.47 5.16 1.03; C 9.69 3.79 1.16; H 9.49 3.18 2.05"}}, {"copies": 6, "per_nm²": 5.6, "each_further_copy_eV": {"rev-vdW-DF2": 2.7, "r²SCAN+rVV10": 2.91, "optB88-vdW": 2.81, "RPBE": 3.47, "range": "0.77 eV, 26% of their mean size (0.21 eV without RPBE)", "signs": "agree"}, "mean_of_all_copies_eV": {"rev-vdW-DF2": 2.04, "r²SCAN+rVV10": 2.2, "optB88-vdW": 2.15, "RPBE": 2.83}, "in_rev-vdW-DF2": {"copies_by_their_bonds": {"C to 2 Rh; C to 3 Rh": 4, "C to 3 Rh (×2)": 2}, "bonds_to_the_slab_Å": {"C–Rh": "1.94 to 2.27"}, "to_the_nearest_other_copy_Å": "2.83 to 2.93", "mean_bader_charge_e": -0.48, "work_function_eV": 4.41, "largest_move_of_a_slab_atom_Å": 0.34, "the_last_copy_is_bonded": "C to 3 Rh (×2)", "the_last_copy's_wavenumbers_cm-1": "161 275 384 429 494 713 931 1242 3044", "structure_Å": "C 9.50 1.07 0.09; C 8.88 0.24 1.05; H 8.97 0.36 2.14; C 5.49 4.41 0.09; C 4.82 3.58 1.02; H 4.95 3.68 2.11; C 3.24 6.18 0.09; C 2.61 5.35 1.05; H 2.71 5.48 2.14; C -0.77 9.53 0.09; C -1.44 8.69 1.02; H -1.32 8.79 2.11; C -0.99 5.15 1.03; C -0.73 3.79 1.16; H -0.91 3.17 2.04; C 3.19 10.26 1.03; C 3.44 8.90 1.16; H 3.27 8.28 2.04"}}, {"copies": 7, "per_nm²": 6.6, "each_further_copy_eV": {"rev-vdW-DF2": 3.21, "r²SCAN+rVV10": 3.43, "optB88-vdW": 3.23, "RPBE": 4.0, "range": "0.79 eV, 23% of their mean size (0.22 eV without RPBE)", "signs": "agree"}, "mean_of_all_copies_eV": {"rev-vdW-DF2": 2.21, "r²SCAN+rVV10": 2.37, "optB88-vdW": 2.31, "RPBE": 3.0}, "in_rev-vdW-DF2": {"copies_by_their_bonds": {"C to 2 Rh; C to 3 Rh": 5, "C to 3 Rh (×2)": 2}, "bonds_to_the_slab_Å": {"C–Rh": "1.92 to 2.50"}, "to_the_nearest_other_copy_Å": "2.77 to 2.94", "mean_bader_charge_e": -0.47, "work_function_eV": 4.24, "largest_move_of_a_slab_atom_Å": 0.62, "the_last_copy_is_bonded": "C to 2 Rh; C to 3 Rh", "the_last_copy's_wavenumbers_cm-1": "240 307 423 456 523 709 967 1234 3034", "structure_Å": "C -0.86 5.05 1.06; C -0.93 3.67 1.13; H -1.30 3.04 1.95; C 5.93 7.26 0.92; C 7.07 6.77 1.49; H 7.24 6.39 2.50; C -0.70 9.57 0.09; C -1.23 8.76 1.10; H -0.99 8.86 2.16; C 9.52 1.10 0.10; C 8.87 0.39 1.12; H 8.91 0.63 2.19; C 3.20 6.15 0.13; C 2.61 5.30 1.08; H 2.69 5.44 2.17; C 5.46 4.33 0.06; C 4.80 3.55 1.04; H 4.94 3.69 2.12; C 3.24 10.23 1.04; C 3.11 8.85 1.17; H 2.62 8.30 1.98"}}, {"copies": 8, "per_nm²": 7.5, "each_further_copy_eV": {"rev-vdW-DF2": 3.28, "r²SCAN+rVV10": 3.51, "optB88-vdW": 3.31, "RPBE": 4.06, "range": "0.78 eV, 22% of their mean size (0.23 eV without RPBE)", "signs": "agree"}, "mean_of_all_copies_eV": {"rev-vdW-DF2": 2.34, "r²SCAN+rVV10": 2.52, "optB88-vdW": 2.43, "RPBE": 3.13}, "in_rev-vdW-DF2": {"copies_by_their_bonds": {"C to 2 Rh; C to 3 Rh": 6, "C to 3 Rh (×2)": 2}, "bonds_to_the_slab_Å": {"C–Rh": "1.92 to 2.28"}, "to_the_nearest_other_copy_Å": "2.81 to 2.93", "mean_bader_charge_e": -0.47, "work_function_eV": 4.09, "largest_move_of_a_slab_atom_Å": 0.63, "the_last_copy_is_bonded": "C to 2 Rh; C to 3 Rh", "the_last_copy's_wavenumbers_cm-1": "379 410 447 491 562 735 966 1215 3011", "structure_Å": "C 3.19 6.16 0.13; C 2.56 5.44 1.16; H 2.60 5.69 2.22; C 1.73 2.12 0.95; C 2.88 1.64 1.51; H 3.06 1.24 2.51; C 5.91 7.23 0.95; C 7.05 6.75 1.51; H 7.24 6.35 2.51; C 5.51 4.37 0.05; C 5.00 3.61 1.10; H 5.26 3.76 2.16; C -0.75 9.49 0.05; C -1.26 8.72 1.10; H -1.01 8.87 2.16; C 3.32 10.13 1.07; C 3.04 8.77 1.15; H 2.46 8.22 1.90; C 9.59 5.02 1.07; C 9.30 3.66 1.15; H 8.72 3.11 1.90; C 9.45 1.05 0.13; C 8.83 0.32 1.16; H 8.86 0.58 2.22"}}, {"copies": 9, "per_nm²": 8.4, "mean_of_all_copies_eV": {"rev-vdW-DF2": 2.48, "r²SCAN+rVV10": 2.67, "optB88-vdW": 2.55, "RPBE": 3.26}, "in_rev-vdW-DF2": {"copies_by_their_bonds": {"C to 2 Rh; C to 3 Rh": 9}, "bonds_to_the_slab_Å": {"C–Rh": "1.90 to 2.20"}, "to_the_nearest_other_copy_Å": "2.67 to 2.92", "mean_bader_charge_e": -0.45, "work_function_eV": 3.93, "largest_move_of_a_slab_atom_Å": 0.97, "the_last_copy's_wavenumbers_cm-1": "368 439 463 523 541 783 988 1170 2968", "structure_Å": "C 1.07 7.93 0.07; C 0.45 7.23 1.10; H 0.63 7.41 2.17; C 9.65 0.90 0.18; C 9.06 0.08 1.16; H 9.26 0.17 2.23; C 6.35 6.95 1.04; C 7.50 7.25 1.75; H 7.63 7.49 2.81; C 1.93 1.93 1.04; C 3.02 1.17 1.40; H 3.13 0.43 2.20; C 3.40 9.21 1.04; C 4.35 8.86 1.89; H 4.61 8.72 2.94; C -1.06 4.74 1.11; C -0.15 3.87 1.67; H 0.20 3.76 2.70; C 3.26 6.18 0.18; C 2.61 5.39 1.17; H 2.73 5.57 2.25; C 5.40 4.44 0.00; C 4.83 3.75 1.10; H 5.01 4.06 2.14; C 7.45 2.70 0.05; C 6.86 2.01 1.14; H 7.06 2.28 2.19"}}, {"copies": 10, "per_nm²": 9.4, "mean_of_all_copies_eV": {"rev-vdW-DF2": 2.59, "r²SCAN+rVV10": 2.81, "optB88-vdW": 2.67, "RPBE": 3.4}, "in_rev-vdW-DF2": {"copies_by_their_bonds": {"C to 2 Rh; C to 3 Rh": 10}, "bonds_to_the_slab_Å": {"C–Rh": "1.93 to 2.21"}, "to_the_nearest_other_copy_Å": "2.59 to 2.85", "mean_bader_charge_e": -0.44, "work_function_eV": 3.96, "largest_move_of_a_slab_atom_Å": 1.22, "the_last_copy's_wavenumbers_cm-1": "378 424 443 529 541 769 1004 1156 2990", "structure_Å": "C 6.10 6.97 1.11; C 7.23 7.17 1.87; H 7.35 7.36 2.94; C 2.87 1.61 1.17; C 1.87 2.28 1.82; H 1.84 2.62 2.86; C 9.32 4.84 1.20; C 10.19 3.99 1.83; H 10.53 4.02 2.88; C 3.17 9.88 1.16; C 4.07 9.01 1.71; H 4.46 8.95 2.73; C 9.55 1.03 0.22; C 8.88 0.19 1.16; H 8.97 0.34 2.24; C -0.84 9.57 0.04; C -1.39 8.86 1.12; H -1.27 9.16 2.17; C 5.37 4.39 0.05; C 4.79 3.67 1.12; H 4.87 3.97 2.17; C 3.23 6.10 0.18; C 2.57 5.29 1.14; H 2.70 5.43 2.22; C 7.43 2.76 0.07; C 6.85 2.01 1.12; H 7.13 2.14 2.18; C 1.17 7.87 0.06; C 0.60 7.15 1.14; H 0.89 7.31 2.19"}}, {"copies": 12, "per_nm²": 11.2, "mean_of_all_copies_eV": {"rev-vdW-DF2": 2.98, "r²SCAN+rVV10": 3.21, "optB88-vdW": 3.03, "RPBE": 3.73}, "in_rev-vdW-DF2": {"copies_by_their_bonds": {"C to 2 Rh; C to 3 Rh": 9, "C to 1 Rh": 2, "C to 3 Rh (×2)": 1}, "bonds_to_the_slab_Å": {"C–Rh": "1.88 to 2.51"}, "to_the_nearest_other_copy_Å": "2.50 to 2.79", "mean_bader_charge_e": -0.39, "work_function_eV": 4.52, "largest_move_of_a_slab_atom_Å": 1.26, "the_last_copy_is_bonded": "C to 1 Rh", "the_last_copy's_wavenumbers_cm-1": "90 110 336 387 406 549 567 2009 3367", "structure_Å": "C 1.21 7.90 0.04; C 0.76 7.19 1.17; H 1.16 7.37 2.18; C 3.35 6.19 0.13; C 2.75 5.41 1.15; H 2.90 5.59 2.22; C 2.09 1.85 0.99; C 3.12 2.09 1.86; H 3.16 2.27 2.94; C 6.08 7.21 0.95; C 7.05 6.40 1.47; H 7.04 5.81 2.39; C 5.48 4.44 0.00; C 4.95 3.75 1.11; H 5.10 4.04 2.16; C -0.87 9.50 0.09; C -1.22 8.93 1.35; H -0.76 9.22 2.30; C 3.15 9.92 1.13; C 4.05 9.01 1.60; H 4.42 8.78 2.60; C -0.77 4.15 1.03; C 0.21 3.70 1.79; H 0.52 3.54 2.82; C 9.57 1.09 0.13; C 8.91 0.58 1.27; H 8.92 1.09 2.24; C 7.42 2.77 0.02; C 6.84 2.11 1.13; H 7.11 2.32 2.17; C 6.95 8.92 3.09; C 6.70 9.03 4.28; H 6.53 9.07 5.34; C -1.10 6.50 2.87; C -0.94 6.27 4.05; H -0.84 6.08 5.10"}}], "denser_layers": "With 13 copies PET-MAD's relaxations left no such layer: two copies came within bonding distance (32 starts). DFT didn't try that count. So the last row is where the search ended, and a real layer may saturate before or after it.", "whether_the_methods_agree_on_further_copies": {"margin_eV": 0.05, "on_each_member's_sign": {"agree": 7, "disagree": 0}, "on_each_pair's_order": {"agree": 20, "disagree": 0, "too_close_to_tell": 1}}, "doubts": ["Some of these results are doubtful; see the notes after them."], "notes_on_the_results": {"doubts": ["With 9, 10, 12 in the cell, atoms of the slab move by up to 1.3 Å, which the listed structures don't show. So those energies include a lifting of atoms or a rebuilding of the face, which wasn't searched for itself. They can lie several eV a cell above the lowest, so no further copy's energy is listed between such a row and the next."]}, "run_times": ["a search for a fragment's layers with the learned potential PET-MAD (126 atoms): 5,119 s on 16 vCPUs (AMD EPYC).", "anneals by molecular dynamics, and relaxations with a learned potential, and not DFT, 10 runs (75 to 108 atoms): 47 to 129 s each on one shared H100.", "relaxations with a learned potential, and not DFT, 10 runs (75 to 108 atoms): 1 to 2 s each on one shared H100.", "rev-vdW-DF2 relaxation of a slab in our DFT code, 39 runs (72 to 108 atoms): 34 to 416 s each on 16 vCPUs (AMD EPYC, Intel Xeon).", "rev-vdW-DF2 single point on a slab in our DFT code, with a search for lower electronic states, 12 runs (72 to 108 atoms): 21 to 684 s each on 16 vCPUs (AMD EPYC, Intel Xeon).", "r²SCAN+rVV10 single point on a slab in our DFT code, with a search for lower electronic states, 11 runs (72 to 108 atoms): 139 to 434 s each on 16 vCPUs (AMD EPYC, Intel Xeon).", "optB88-vdW single point on a slab in our DFT code, with a search for lower electronic states, 11 runs (72 to 108 atoms): 38 to 182 s each on 16 vCPUs (AMD EPYC, Intel Xeon).", "RPBE single point on a slab in our DFT code, with a search for lower electronic states, 11 runs (72 to 108 atoms): 29 to 97 s each on 16 vCPUs (AMD EPYC, Intel Xeon).", "rev-vdW-DF2 force constants of an adsorbate by finite differences in our DFT code, 10 runs (75 to 108 atoms): 354 to 710 s each on 16 vCPUs (AMD EPYC, Intel Xeon)."]}